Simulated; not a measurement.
{"series": "Core levels of the products of the adsorption of the compounds MF6 on bare β-Ga₂O₃(010)", "what_changes": "the central atom M", "about": "These values are gathered from the members' own records, and the series may have further members that aren't given here. A pair of members is compared in the methods that have both. The methods disagree on it if two put it in opposite orders, each by more than any stated margin, and it's otherwise too close to tell if one is within that margin. Signs are counted likewise. A percentage is null where the mean size is within the margin. Agreement between methods doesn't show that they're right.", "quantities": [{"quantity": "F 1s binding energy from the clean face's vacuum level, in eV", "methods_and_checks": ["Plane-wave PAW DFT in VASP 6.6.1, as the difference of total energies with and without a core hole, corrected on a surface for the hole's periodic images. Each functional takes the same structure, which r²SCAN+rVV10 in our DFT code relaxed, mostly from a learned potential's proposal. Each element's binding energies are tied to one measured line, so the functionals' agreement on their size shows little, and it's their changes between members that test them. The runs have a frozen core, and on our test molecules r²SCAN's 2p shifts of Al, Si, P and S were on average 6 to 7% larger than all-electron PySCF's, by up to 0.6 eV, and some metals' were off by as large a share or more. A small shift whose initial- and final-state parts nearly cancel can be off by a larger one. A member with unlike atoms of an element gives the sort that its note names. Unless the quantity names an element, that atom can be of another element from one member to the next, as the one that binds comes first. Outside metals each face has its own zero, its vacuum level, so a change of binding energy between faces includes that of their potentials, and spectra wouldn't show it as it stands. Members can differ in their site and coverage, and their own records have the known errors."], "members": [{"member": "MoF6", "note": "1s of F, bonded to 2 Ga of the surface; its sort is unchecked against measurements", "r²SCAN": 691.26, "HSE06": 691.19, "PBEsol": 691.2}, {"member": "WF6", "note": "1s of F in F5W, bonded to W, and to Ga of the surface; the mean of 1 at 690.88 and 1 at 691.34 in r²SCAN; its sort is unchecked against measurements", "r²SCAN": 691.11, "HSE06": 691.09, "PBEsol": 691.07}], "agreement": {"margin": 0.1, "all methods": {"on_each_member's_sign": {"agree": 2, "disagree": 0}, "on_each_pair's_order": {"agree": 0, "disagree": 0, "too_close_to_tell": 1}}, "HSE06 against r²SCAN": {"on_each_member's_sign": {"agree": 2, "disagree": 0}, "on_each_pair's_order": {"agree": 0, "disagree": 0, "too_close_to_tell": 1}, "mean_difference": -0.045, "mean_absolute_difference_as_percent_of_the_mean_size": 0.0, "mean_absolute_difference_in_changes_between_members_as_percent_of_their_mean_size": 33.3}, "PBEsol against r²SCAN": {"on_each_member's_sign": {"agree": 2, "disagree": 0}, "on_each_pair's_order": {"agree": 1, "disagree": 0}, "mean_difference": -0.05, "mean_absolute_difference_as_percent_of_the_mean_size": 0.0, "mean_absolute_difference_in_changes_between_members_as_percent_of_their_mean_size": 13.3}}}, {"quantity": "shift from the substrate's own line, of a surface atom that the species has changed, in eV", "methods_and_checks": ["Plane-wave PAW DFT in VASP 6.6.1, as the difference of total energies with and without a core hole, corrected on a surface for the hole's periodic images. Each functional takes the same structure, which r²SCAN+rVV10 in our DFT code relaxed, mostly from a learned potential's proposal. Each element's binding energies are tied to one measured line, so the functionals' agreement on their size shows little, and it's their changes between members that test them. The runs have a frozen core, and on our test molecules r²SCAN's 2p shifts of Al, Si, P and S were on average 6 to 7% larger than all-electron PySCF's, by up to 0.6 eV, and some metals' were off by as large a share or more. A small shift whose initial- and final-state parts nearly cancel can be off by a larger one. A member with unlike atoms of an element gives the sort that its note names. Unless the quantity names an element, that atom can be of another element from one member to the next, as the one that binds comes first. Outside metals each face has its own zero, its vacuum level, so a change of binding energy between faces includes that of their potentials, and spectra wouldn't show it as it stands. Members can differ in their site and coverage, and their own records have the known errors."], "members": [{"member": "MoF6", "note": "2p3/2 of surface Ga bonded to 3 O, and to F of the species; the mean of 1 at -0.49 and 2 at 0.25 in r²SCAN; its sort is unchecked against measurements", "r²SCAN": 0.01, "HSE06": 0.01, "PBEsol": 0.03}, {"member": "WF6", "note": "2p3/2 of surface Ga bonded to 3 O, and to F of the species; the mean of 1 at -0.62 and 2 at 0.09 in r²SCAN; its sort is unchecked against measurements", "r²SCAN": -0.14, "HSE06": -0.15, "PBEsol": -0.1}], "agreement": {"margin": 0.1, "all methods": {"on_each_member's_sign": {"agree": 0, "disagree": 0, "too_close_to_tell": 2}, "on_each_pair's_order": {"agree": 1, "disagree": 0}}, "HSE06 against r²SCAN": {"on_each_member's_sign": {"agree": 1, "disagree": 0, "too_close_to_tell": 1}, "on_each_pair's_order": {"agree": 1, "disagree": 0}, "mean_difference": -0.005, "mean_absolute_difference_as_percent_of_the_mean_size": null, "mean_absolute_difference_in_changes_between_members_as_percent_of_their_mean_size": 6.7}, "PBEsol against r²SCAN": {"on_each_member's_sign": {"agree": 0, "disagree": 0, "too_close_to_tell": 2}, "on_each_pair's_order": {"agree": 1, "disagree": 0}, "mean_difference": 0.03, "mean_absolute_difference_as_percent_of_the_mean_size": null, "mean_absolute_difference_in_changes_between_members_as_percent_of_their_mean_size": 13.3}}}]}